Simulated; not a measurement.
{"material": "amorphous Si₈₄Al₁₆ oxide", "family": "silicate glasses and oxynitrides", "design": {"base": "Si", "second": "Al", "second_percent": 16, "third": null, "third_percent": 0, "fourth": null, "fourth_percent": 0, "nitrogen": 0}, "nominal_atomic_percent": {"Al": 5.48, "O": 65.75, "Si": 28.77}, "method": "One cell of this glass, which learned potentials quenched from the melt and DFT then relaxed. One cell's values scatter about the glass's. Springs kept the hot anions from pairing. So fast a quench leaves more disorder than a real glass has, and the composition may really crystallise or unmix. VASP then calculated the cells in r²SCAN+rVV10 at one k-point, without spin. A cell counts as relaxed if no force is over 0.15 eV/Å. A learned potential proposes how the ions follow a strain or a field, and directions in which it slides are pinned. That can leave one cell's modulus a fifth too high. The moduli are Voigt's averages, an upper bound. Neighbours are counted within 1.32 times the cation's usual distance to its three nearest anions, and their means are over the cations. The mean bond length averages each kind of bond's median. The formation energy is from the elements' crystals and molecules, whose runs had their own cutoff and k-meshes, with no correction. The electrons' responses are plain r²SCAN's. The spectrum is of independent electrons on a finer mesh, with the empty bands raised by HSE06's shift. Tauc's line is fitted where α is 30,000 to 200,000 per cm, and no gap is given where it ends well below the cells' lowest transitions. The index is at 633 nm, from ε∞ in a finite field, with that spectrum's dispersion.", "check_against_measurements": {"summary": "Against measurements on dense films and bulk glasses of oxides and oxynitrides, this method's mean error, and its root-mean-square error in a change, were: density 1% low and 5% (45 cases); Young's modulus 18% low and 21% (29 cases); index 1% high and 3% (34 cases); dielectric constant κ 3% low and 37% (76 cases); Tauc gap 13% low and 23% (31 cases, and 1 with no value). Over amorphous materials of all sorts, they were 1% high and 2% for 50 bond lengths, and 1% high and 13% for 53 coordination numbers. No formation energy or thermal conductivity was compared.", "properties": {"density": {"bar": "met", "least_change_taken_as_resolved": "12%"}, "Young's modulus": {"bar": "missed, with an error in a change of 21% (23% among films), against a bar of 11% and 64% for predicting no change", "least_change_taken_as_resolved": "26%"}, "refractive index": {"bar": "missed, with an error in a change of 4.1% among films, against a bar of 3.5% and 19% for predicting no change", "least_change_taken_as_resolved": "7%"}, "dielectric constant κ": {"bar": "missed, with an error in a change of 37% (45% among films), against a bar of 15% and 90% for predicting no change", "least_change_taken_as_resolved": "57%"}, "Tauc gap": {"bar": "missed, with an error in a change of 23%, against a bar of 9% and 39% for predicting no change", "least_change_taken_as_resolved": "26%"}, "mean bond length": {"bar": "missed, with an error in a change of 2.7% among films, against a bar of 2% and 22% for predicting no change", "least_change_taken_as_resolved": "4%"}, "mean coordination number": {"bar": "missed, with an error in a change of 13% (15% among films), against a bar of 10% and 69% for predicting no change", "least_change_taken_as_resolved": "17%"}}}, "atoms_in_the_cell": {"Al": 6, "O": 67, "Si": 29}, "density_g_per_cm3": 2.211, "youngs_modulus_gpa": 67.528, "mean_coordination": 4.0, "mean_bond_length_angstrom": 1.64, "formation_energy_ev_per_atom": -2.972, "bulk_modulus_gpa": 37.04, "shear_modulus_gpa": 28.227, "failures": [], "structure_from_the_learned_potential": {"cubic_cell_side_angstrom": 11.558, "positions_angstrom": {"Al": [[6.707, 10.874, 8.972], [1.815, 4.998, 11.323], [0.437, 3.987, 9.119], [6.606, 0.866, 0.31], [3.735, 2.349, 4.126], [11.472, 2.631, 11.534]], "O": [[2.233, 4.242, 9.648], [4.569, 3.054, 9.768], [10.494, 1.881, 5.425], [9.436, 2.032, 8.037], [5.295, 10.156, 8.317], [6.316, 4.528, 6.739], [11.364, 2.22, 9.785], [7.656, 10.194, 10.233], [2.652, 4.557, 1.181], [6.491, 7.281, 10.245], [11.182, 5.444, 8.7], [0.804, 8.605, 6.681], [2.887, 0.987, 4.653], [1.806, 6.645, 10.979], [6.967, 4.206, 4.275], [8.906, 4.819, 6.002], [5.854, 9.081, 2.666], [11.33, 0.643, 7.696], [1.54, 11.306, 2.714], [5.115, 4.141, 0.507], [7.226, 4.826, 1.864], [5.73, 11.424, 1.354], [2.692, 10.474, 7.484], [11.244, 6.216, 5.601], [0.315, 3.249, 7.429], [6.543, 6.743, 3.581], [7.79, 2.431, 6.08], [4.003, 10.7, 3.203], [7.88, 8.793, 4.357], [8.375, 0.248, 0.645], [9.258, 6.479, 3.976], [4.495, 6.03, 5.702], [5.521, 8.422, 5.325], [4.769, 5.03, 2.886], [9.185, 1.843, 3.063], [10.438, 4.105, 4.039], [9.887, 2.429, 0.609], [3.803, 4.306, 7.575], [5.329, 7.331, 7.858], [10.11, 7.591, 7.459], [3.915, 2.639, 2.466], [11.295, 7.594, 0.731], [9.875, 0.035, 10.011], [6.665, 2.421, 8.382], [4.38, 3.385, 5.275], [3.248, 8.141, 6.504], [1.663, 9.161, 11.093], [0.267, 4.245, 11.069], [3.981, 9.552, 0.794], [1.07, 1.603, 0.753], [9.778, 9.547, 0.084], [7.062, 2.499, 0.509], [11.293, 7.872, 9.738], [4.444, 5.698, 9.726], [7.661, 0.131, 7.74], [0.265, 2.033, 3.198], [8.924, 6.57, 9.464], [4.291, 0.961, 8.238], [3.387, 10.77, 10.024], [2.127, 10.034, 4.949], [8.584, 7.188, 0.39], [10.396, 8.621, 4.989], [4.029, 8.247, 10.061], [10.679, 0.165, 1.769], [9.583, 8.556, 2.435], [7.442, 4.931, 10.895], [6.047, 0.711, 10.141]], "Si": [[6.394, 8.29, 3.967], [7.826, 1.698, 7.517], [4.742, 4.55, 6.291], [11.001, 2.057, 6.909], [5.074, 7.176, 9.463], [9.279, 8.113, 3.939], [3.788, 4.349, 9.169], [7.858, 6.492, 10.654], [0.746, 7.815, 11.011], [10.406, 6.819, 8.863], [11.078, 7.766, 6.188], [6.357, 5.223, 3.16], [10.001, 5.401, 4.925], [4.698, 7.497, 6.37], [8.937, 10.704, 11.006], [3.26, 9.404, 10.911], [9.468, 1.229, 1.556], [9.791, 8.146, 0.906], [5.342, 1.828, 9.119], [2.21, 9.349, 6.407], [0.584, 0.856, 2.08], [6.737, 4.07, 0.517], [4.9, 10.198, 1.963], [10.451, 2.498, 3.905], [3.884, 10.931, 8.483], [7.505, 4.025, 5.774], [2.633, 11.146, 3.901], [10.508, 1.085, 9.032], [4.062, 4.087, 1.742]]}}, "structure_relaxed_by_dft": {"cubic_cell_side_angstrom": 11.544, "positions_angstrom": {"Al": [[6.699, 10.842, 8.952], [1.804, 4.992, 11.297], [0.425, 3.985, 9.098], [6.598, 0.857, 0.3], [3.723, 2.352, 4.125], [11.453, 2.644, 11.513]], "O": [[2.216, 4.22, 9.631], [4.552, 3.042, 9.771], [10.468, 1.877, 5.414], [9.426, 2.022, 8.025], [5.282, 10.133, 8.3], [6.318, 4.53, 6.748], [11.351, 2.227, 9.772], [7.644, 10.171, 10.219], [2.663, 4.573, 1.161], [6.471, 7.261, 10.253], [11.162, 5.447, 8.684], [0.804, 8.597, 6.685], [2.854, 1.006, 4.651], [1.796, 6.633, 10.918], [6.981, 4.215, 4.277], [8.916, 4.802, 6.02], [5.842, 9.075, 2.672], [11.324, 0.641, 7.682], [1.533, 11.287, 2.707], [5.125, 4.129, 0.506], [7.236, 4.816, 1.858], [5.731, 11.406, 1.351], [2.681, 10.46, 7.487], [11.247, 6.207, 5.599], [0.303, 3.256, 7.41], [6.546, 6.742, 3.566], [7.774, 2.425, 6.072], [4.004, 10.717, 3.208], [7.877, 8.794, 4.355], [8.359, 0.239, 0.639], [9.24, 6.473, 3.997], [4.492, 6.019, 5.699], [5.527, 8.406, 5.332], [4.778, 5.021, 2.877], [9.159, 1.84, 3.051], [10.425, 4.101, 4.031], [9.871, 2.418, 0.594], [3.801, 4.287, 7.567], [5.317, 7.315, 7.863], [10.084, 7.587, 7.434], [3.897, 2.637, 2.465], [11.282, 7.567, 0.715], [9.866, 0.034, 10.006], [6.664, 2.43, 8.391], [4.407, 3.369, 5.263], [3.245, 8.132, 6.502], [1.655, 9.154, 11.082], [0.248, 4.26, 11.052], [3.965, 9.539, 0.81], [1.067, 1.614, 0.744], [9.77, 9.528, 0.085], [7.068, 2.485, 0.502], [11.272, 7.882, 9.709], [4.417, 5.686, 9.724], [7.64, 0.133, 7.734], [0.256, 2.026, 3.19], [8.902, 6.582, 9.445], [4.292, 0.961, 8.222], [3.386, 10.768, 10.022], [2.133, 10.02, 4.945], [8.57, 7.171, 0.394], [10.401, 8.618, 4.977], [4.018, 8.245, 10.056], [10.664, 0.162, 1.752], [9.58, 8.535, 2.433], [7.451, 4.912, 10.869], [6.042, 0.698, 10.127]], "Si": [[6.391, 8.284, 3.967], [7.814, 1.7, 7.512], [4.744, 4.539, 6.287], [10.98, 2.057, 6.895], [5.056, 7.161, 9.465], [9.273, 8.106, 3.939], [3.774, 4.332, 9.161], [7.846, 6.48, 10.641], [0.741, 7.808, 10.981], [10.383, 6.821, 8.841], [11.074, 7.758, 6.177], [6.366, 5.218, 3.155], [9.999, 5.391, 4.931], [4.693, 7.486, 6.371], [8.925, 10.682, 10.994], [3.254, 9.402, 10.908], [9.445, 1.224, 1.547], [9.781, 8.126, 0.904], [5.338, 1.825, 9.117], [2.209, 9.34, 6.404], [0.584, 0.855, 2.068], [6.747, 4.057, 0.513], [4.891, 10.193, 1.97], [10.426, 2.492, 3.893], [3.88, 10.92, 8.475], [7.506, 4.024, 5.78], [2.623, 11.142, 3.9], [10.506, 1.079, 9.025], [4.063, 4.084, 1.734]]}}, "run_times": ["melt and quench on the learned potential PET-MAD-S 1.6 (with VASP's single points, to correct its pressure), 3 runs (97 to 102 atoms): 5,120 to 5,776 s each on 4 vCPUs (AMD EPYC).", "r²SCAN+rVV10 relaxation in VASP, 6 runs (97 to 102 atoms): 259 to 537 s each on 16 vCPUs (AMD EPYC).", "r²SCAN response to a field in VASP, 4 runs (97 to 102 atoms): 745 to 1,587 s each on 16 vCPUs (AMD EPYC, Intel Xeon).", "r²SCAN+rVV10 force constants in VASP, 4 runs (97 to 102 atoms): 397 to 521 s each on 16 vCPUs (AMD EPYC).", "r²SCAN+rVV10 elastic constants in VASP, 6 runs (97 to 102 atoms): 585 to 1,030 s each on 16 vCPUs (AMD EPYC, Intel Xeon).", "HSE06 levels in VASP, 4 runs (97 to 102 atoms): 81 to 176 s each on 16 vCPUs (AMD EPYC, Intel Xeon).", "r²SCAN optical spectrum in VASP, 4 runs (97 to 102 atoms): 371 to 447 s each on 16 vCPUs (AMD EPYC, Intel Xeon).", "melt and quench on the learned potential PET-MAD-S 1.6, 3 runs (102 atoms): 3,906 to 7,763 s each on 4 vCPUs (AMD EPYC, Intel Xeon).", "r²SCAN response to a field in VASP (again, by damped steps, as the Born charges had missed their sum rule), 3 runs (97 to 102 atoms): 1,373 to 1,522 s each on 16 vCPUs (AMD EPYC)."]}